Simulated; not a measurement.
{"formula": "Ti3O5(OH)2", "space_group": "C2/m", "property": "relaxed structure and ground state", "method": {"name": "AM05", "program": "VASP 6.6.1", "in_general": "The crystal is relaxed with density functional theory in VASP, a plane-wave PAW code, using AM05, a GGA functional, with spin. DFT starts from a learned potential's guess (PET-MAD or PET-OMat) where that lies near the starting structure, and from the starting structure too where the guess goes far. A few collinear magnetic orders are tried wherever a moment survives, and the relaxation keeps the starting symmetry unless such an order lowers it. All this is at 0 K, for perfectly ordered crystals, without zero-point energy, spin–orbit coupling, a Hubbard U or long-range dispersion forces. VASP gives the energies, forces and stresses, and our own optimiser moves the atoms and the cell, with the stress corrected for the finite cutoff."}, "values": {"volume_Å3_per_atom": 11.65, "density_g_per_cm3": 3.06, "band_gap_eV": 3.16, "least_direct_gap_eV": 3.21, "magnetic_order": "none"}, "structure": {"cell": {"a": 16.18, "b": 3.737, "c": 9.4, "beta": 100.28}, "sites": [["Ti", "4i", 0.1257, 0, 0.3414], ["Ti", "4i", 0.1756, 0, 0.0117], ["Ti", "4i", 0.2296, 0, 0.7146], ["O", "4i", 0.0179, 0, 0.3439], ["O", "4i", 0.0821, 0, 0.1054], ["O", "4i", 0.1354, 0, 0.8244], ["O", "4i", 0.1719, 0, 0.5397], ["O", "4i", 0.2394, 0, 0.2444], ["O", "4i", 0.2928, 0, 0.9579], ["O", "4i", 0.3453, 0, 0.6758], ["H", "4i", 0.0214, 0, 0.0969], ["H", "4i", 0.0418, 0, 0.7068]], "relaxed_in": "AM05", "starting_structure": "a calculated one from the Materials Project", "before_relaxation": {"space_group": "C2/m", "cell": {"a": 16.74, "b": 3.778, "c": 9.507, "beta": 100.28}, "sites": [["Ti", "4i", 0.1271, 0, 0.3397], ["Ti", "4i", 0.1771, 0, 0.007], ["Ti", "4i", 0.2311, 0, 0.7113], ["O", "4i", 0.0217, 0, 0.3448], ["O", "4i", 0.0868, 0, 0.1059], ["O", "4i", 0.1393, 0, 0.8204], ["O", "4i", 0.1746, 0, 0.5368], ["O", "4i", 0.2386, 0, 0.2476], ["O", "4i", 0.2925, 0, 0.9601], ["O", "4i", 0.3452, 0, 0.6755], ["H", "4i", 0.0282, 0, 0.0948], ["H", "4i", 0.037, 0, 0.6942]]}}, "notes_on_the_results": {"notes": ["Relaxed Ti₃O₅(OH)₂: space group C2/m, 24 atoms in the primitive cell, 11.65 Å³ per atom, 3.06 g/cm³", "Neighbours: Ti1 has 6 O (4 at 1.75 to 1.94 and 2 at 2.19 to 2.20 Å) [TiO₆ octahedron, uneven bonds, angles 74 to 105°]. Ti2 has 6 O at 1.76 to 2.25 Å [TiO₆ octahedron, uneven bonds, angles 78 to 106°]. Ti3 has 6 O (1 at 1.74, 4 at 1.96 to 1.99 and 1 at 2.33 Å) [TiO₆ octahedron, uneven bonds, angles 75 to 105°]. O1 has 1 H at 1.00 Å and 1 Ti at 1.75 Å. O2 has 1 H at 0.97 Å and 2 Ti at 1.88 and 2.20 Å (Ti–O–Ti 109°). O3 has 1 H at 1.71 Å on another atom and 2 Ti at 1.76 and 1.99 Å (Ti–O–Ti 110°). O4 has 2 Ti at 1.74 and 1.88 Å (171° apart). O5 has 4 Ti (2 at 1.96, 1 at 2.19 and 1 at 2.25 Å, the nearest two 146° apart). O6 has 4 Ti (2 at 1.94, 1 at 2.05 and 1 at 2.33 Å). O7 has 3 Ti (2 at 1.94 and 1 at 1.97 Å). H1 has 1 O at 0.97 Å, and faces 1 O at 2.30 Å (O–H···O 130°). H2 has 1 O at 1.00 Å, and faces 1 O at 1.71 Å (O–H···O 168°). The shortest Ti–Ti distance is 3.07 Å.", "The strongest bonds, judged by their lengths, form layers, and the shortest contact between those is O–H at 1.71 Å. Between atoms other than H it is O–O at 2.69 Å.", "DFT ends in this structure both from the starting structure and from a learned potential's guess.", "Elemental O couldn't be calculated in AM05, so there is no formation energy.", "Magnetism: no moments survive from a start with parallel spins.", "Band gap (AM05): 3.16 eV, indirect, from a point near k = (0.92, 0.33, −0.08) to the zone-boundary point k = (1, 0, 0). The least direct gap is 3.21 eV, at a point near k = (0.21, 0, 0.34). Here k is in the reciprocal axes of the conventional cell."]}, "run_times": {"this_calculation": ["VASP, AM05 single point, 2 runs (24 atoms, 25 k-points, spin-polarised, light settings): 66 to 95 s each on 32 vCPUs.", "The learned potential PET-OMat, finite-difference Hessian to precondition DFT's relaxation, 3 runs (24 atoms): 11 to 13 s each on 4 vCPUs, summing to 35 s.", "VASP, AM05 relaxation, 3 runs (24 atoms): from 11 min (15 k-points, 6 steps) to 27 min (80 k-points, 3 steps) on 32 vCPUs, summing to 51 min.", "VASP, AM05 single point with band energies (24 atoms, 36 k-points, bands at 100 k-points): 4.0 min on 32 vCPUs (Intel Xeon).", "Together these used 31 vCPU-hours."]}}